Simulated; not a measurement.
{"formula": "Ni4Cu5", "space_group": "I4/mmm", "property": "electric field gradients and quadrupole couplings", "method": {"name": "r²SCAN", "program": "our DFT code", "known_error": "In our tests on 74 crystals, none a known magnet or with a U, 83 quadrupole couplings lay typically 10% from the measured ones, but small ones can be far off, and in four salts with nearly degenerate d orbitals Fe's Mössbauer splittings were mostly 1.6 to 3 times too large."}, "notes": ["The gradients are for atoms at rest. Vzz is the tensor's principal value of largest size. A coupling is the size of eQVzz/h, for the isotope's tabulated quadrupole moment Q (Stone, IAEA, INDC(NDS)-0833, 2021). A site's number counts its element's sites in the structure's order.", "The gradient at Ni is less sure than the known error says. In our repeats of gradients over 0.3 × 10²¹ V/m² that passed our other checks, our DFT code's and VASP's sizes differed by over a quarter at 17 of 48 sites of Ni and 12 of 44 of Ir, against 4% of all others.", "The gradients are those of the magnetic state, whose order, uneven filling of the orbitals or slight distortion can give a site a gradient or an asymmetry that the structure's symmetry forbids. Where it makes a site's atoms differ, the largest is given. An NQR line leaves out the hyperfine field of that order, which would split it."], "caution": "Some of these results are doubtful; see the notes after them.", "structure": {"cell": {"a": 7.468, "c": 3.533}, "sites": [["Ni", "8h", 0.3335, 0.3335, 0], ["Cu", "2a", 0, 0, 0], ["Cu", "8i", 0.3317, 0, 0]], "relaxed_in": "r²SCAN", "starting_structure": "a calculated one from the Alexandria database"}, "values": {"sites": {"Ni": {"Vzz_1e21_V_per_m2": 1.58, "asymmetry": 0.06, "isotope": "61Ni", "quadrupole_coupling_size_MHz": 6.21, "highest_NQR_line_MHz": 3.11}, "Cu1": {"Vzz_1e21_V_per_m2": -0.39, "asymmetry": 0.0, "Vzz_axis": "along c", "isotope": "63Cu", "quadrupole_coupling_size_MHz": 2.06, "highest_NQR_line_MHz": 1.03}, "Cu2": {"Vzz_1e21_V_per_m2": 0.39, "asymmetry": 0.27, "Vzz_axis": "at right angles to c (towards a neighbouring Cu)", "isotope": "63Cu", "quadrupole_coupling_size_MHz": 2.05, "highest_NQR_line_MHz": 1.04}}}, "ground_state": {"method": "r²SCAN", "program": "our DFT code", "energy_above_hull_meV_per_atom": 55, "magnetic_order": "ferromagnetic"}, "notes_on_the_results": {"notes": ["By Löwdin's projections, Cu1's d orbitals hold 9.75 electrons, and dxy + dx²−y² − (dxz + dyz)/2 − dz² is +0.01, with z along the axis of Vzz; Cu2's d orbitals hold 9.77 electrons, and dxy + dx²−y² − (dxz + dyz)/2 − dz² is −0.01, with z along the axis of Vzz. These counts move charge from anions to cations, so they compare only between sites with like neighbours, and to about 0.03 electron. A positive imbalance makes Vzz more positive, but uneven p orbitals, which aren't counted, often outweigh it.", "At Ni, a coarser mesh of k-points may change the gradient by up to a quarter, or by 0.04 × 10²¹ V/m² where it is small.", "The remaining notes are on the crystal's structure and ground state.", "Another structure of this formula, one from Alexandria in space group I4/mmm too but with its atoms arranged differently, lies 11 meV per atom below the crystal.", "DFT often gives a metal weak moments that the real one lacks, so this one's may not be real."]}, "run_times": {"this_property": ["Our DFT code, r²SCAN single point with electric field gradients, 2 runs (9 atoms, spin-polarised): 27 s (2,187 k-points) and 1.9 min (3,993 k-points) on 16 vCPUs.", "Our DFT code, r²SCAN single point (9 atoms, 1,296 k-points, spin-polarised): 23 s on 16 vCPUs (AMD EPYC).", "Together these used 44 vCPU-minutes."]}}